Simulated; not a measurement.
{"formula": "Ca2Si5N8", "space_group": "Cc", "property": "spin–orbit splittings at the band edges", "method": {"name": "r²SCAN with spin–orbit coupling", "program": "dft", "known_error": "In our tests on 11 semiconductors with no atom heavier than tellurium, r²SCAN's split-off energies were typically 5% under the measured ones (in Carrier and Wei, arXiv:cond-mat/0403409), while its gaps are usually too narrow, and its spin splittings have had only one test against measurement (Sakano et al., arXiv:1205.3005)."}, "notes": ["The bands, and so the gap, were made self-consistent with spin–orbit coupling, with no atom moved.", "Coordinates of k are in the reciprocal axes of the conventional cell.", "The remaining notes are on the crystal's structure and ground state.", "The gap in r²SCAN is typically 20 to 30% too narrow, by our tests."], "structure": {"cell": {"a": 14.339, "b": 5.6, "c": 9.678, "beta": 112}, "sites": [["Ca", "4a", 0, 0.2361, 0], ["Ca", "4a", 0.1093, 0.2465, 0.6957], ["Si", "4a", 0.0571, 0.1942, 0.3511], ["Si", "4a", 0.2538, 0.0034, 0.0609], ["Si", "4a", 0.2551, 0.2904, 0.3158], ["Si", "4a", 0.3549, 0.4976, 0.124], ["Si", "4a", 0.3618, 0.208, 0.866], ["N", "4a", 0.1283, 0.01, 0.4946], ["N", "4a", 0.1306, 0.3437, 0.271], ["N", "4a", 0.2948, 0.2581, 0.1675], ["N", "4a", 0.2949, 0.0169, 0.4137], ["N", "4a", 0.3028, 0.2475, 0.6736], ["N", "4a", 0.3331, 0.486, 0.9328], ["N", "4a", 0.4803, 0.4969, 0.7156], ["N", "4a", 0.4861, 0.1395, 0.9276]], "relaxed_in": "r²SCAN", "starting_structure": "a calculated one from the Materials Project"}, "values": {"r²SCAN_gap_without_the_coupling_eV": 3.8, "r²SCAN_gap_with_the_coupling_eV": 3.8, "valence_top_at": "near k = (0.99, 0.36, 0)", "conduction_bottom_at": "Γ", "valence_spin_splitting_meV": 1, "conduction_spin_splitting_meV": 0, "conduction_spin_splitting_coefficient_α_eV_Å": "under 0.05"}, "measured": ["Measured: optical gap 4.44 eV (monoclinic).", "Measured: optical gap 4.96 eV (roughly, at an unstated temperature, by diffuse reflection, on a powder)."], "ground_state": {"method": "r²SCAN", "program": "dft", "energy_above_hull_meV_per_atom": 0, "magnetic_order": "none"}, "notes_on_the_results": {"notes": ["Without the coupling, neither edge is a threefold level that lies clear of the other bands, so no split-off energy is given.", "Spins at the valence edge: the band's two branches lie within 1 meV of each other. The edge is a valley away from the k-points at which time reversal makes them meet, so it has no Rashba coefficient.", "Spins at the conduction edge: the band's two branches lie within 1 meV of each other. Near Γ they have no splitting that is linear in k, or one with a coefficient under 0.05 eV Å."]}, "run_times": {"this_property": ["r²SCAN+SOC single point with band energies (30 atoms, 30 k-points, with a search for the band edges): 14 min on 16 vCPUs (AMD EPYC)."]}}